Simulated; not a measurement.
{"step": "SiH3* → SiH2* + H*", "face": "tetragonal WSi₂(112)", "about": "Part of a network of reactions for the thermal atomic layer deposition of WSi2 on itself. The slab was cut from the crystal at rev-vdW-DF2's lattice (a = 3.226, c = 7.858 Å), and is 8.4 Å thick, with its lowest 57% of atoms held and Si outermost. In rev-vdW-DF2 it had the lowest surface energy of 19 endings of 9 low-index faces that aren't polar, each in its smallest cell, at chemical potentials midway between those of the film's equilibria with its two neighbouring solids. In rev-vdW-DF2's tests of this slab with Cl, CO and an adatom, a finer k-mesh than the energies' moved an energy of adsorption by up to 0.005 eV (0.3%), a wider cell (where the site was the same) by 0.04 eV (2.4%), and more held layers by 0.09 eV (5.5%), where the percentages are of those energies' mean size. Its outer atoms shift off their symmetric places, in patterns that lie within 0.02 eV a cell of one another. The film is taken to be this form of the crystal, though it may grow in another, or be amorphous.", "method": "Plane-wave PAW DFT in our DFT code. rev-vdW-DF2 made the structures and vibrations, from starts that learned potentials proposed, and r²SCAN+rVV10, optB88-vdW and RPBE are single points on those structures. optB88-vdW is close kin to rev-vdW-DF2, so their agreement shows little, and RPBE has no dispersion, so it binds large fragments too weakly. A star marks what is adsorbed. Each fragment is alone in its cell on a clean face, where a film that grows is crowded and rough. Energies are electronic, with no zero-point energy unless they say so. The slab is W24Si60, with its lowest 48 atoms held, in a cell of 1.24 nm² by 25 Å, with a dipole correction. Its k-mesh is 2×2 shifted for structures and 3×3 for energies, which are extrapolated from a Gaussian smearing of 0.2 eV. Each energy had a search for lower electronic states. rev-vdW-DF2's also tested for a magnet, and the other methods have spin only where it found one. Wavenumbers are with the slab held still, so by the reduced mass the stretch of a bond to one of its atoms is too low, by up to about half where that atom is much the lighter. Reactants and products are each at their lowest found, and apart, from runs that aren't among those timed here. Atoms count as bonded within 1.22 times the sum of their covalent radii plus 0.1 Å, and hollows of different stacking aren't told apart.", "search": "The learned potential PET-MAD began 18 scans and 40 guesses with the bonds half made, and refined the lowest, which it also tried at 24 other places. Another learned potential climbed from 32 copies of the lowest tops. A second search began from a low pose of SiH3* that DFT had relaxed, and DFT also tried pulling that apart. DFT tried 2 of the lowest paths, and a lower one may exist. Moves between sites and conformers are taken to be faster than the step. One calculator jumped between all these structures, which is the likely cause of any warning on its trajectory's energy.", "known_errors": ["Against 15 barriers of small molecules on Ru, Rh, Ir and NiAl, derived from measurements (three are those of functionals that match molecular beams, one of them RPBE), the mean absolute error was 0.41 eV (46% of the mean size) in rev-vdW-DF2, 0.50 (55%) in r²SCAN+rVV10, 0.35 (39%) in optB88-vdW and 0.16 (18%) in RPBE. On average rev-vdW-DF2 put the 7 from the gas 0.56 eV (77%) too low, the 5 splittings on the surface 0.29 eV (31%) too low and the 3 recombinations 0.28 eV (22%) too high. In rev-vdW-DF2, 29 differences between them of over 0.2 eV (0.87 on average) were 58% off, and 86% had the right sign. So rev-vdW-DF2 missed our pass mark (0.2 eV and 25%, with differences under 50% off and 85% right in sign). RPBE met it. Trends between faces are barely tested. No measured case had a halogen, a precursor or a large ligand, or was on Mo or a silicide.", "A random 162 steps were searched again on PET-MAD alone, about three times as hard and from another seed. In rev-vdW-DF2 its top was over 0.1 eV lower (about 14% of a typical barrier) in 24, and that much higher in 11. Only 10 of the lower ones were converged saddles that lead to the products, and those were at most 0.5 eV lower.", "As a test of the program alone, VASP made r²SCAN+rVV10 single points on the same structures for 1099 steps of smaller fragments without spin. Its barriers differed from our DFT code's by a mean 0.004 eV (0.6% of their mean size), and by at most 0.03."], "outcome": "On the lowest proposed path DFT found no saddle, and its start relaxed straight to the products. The top is no stationary point: DFT relaxed it with its reacting coordinates held where PET-MAD's path was highest, and with springs on any other bond within the adsorbate that was about to part.", "top_above_the_reactants_eV": {"r²SCAN+rVV10": 0.19, "optB88-vdW": 0.38, "RPBE": 0.48}, "reaction_energy_eV": {"rev-vdW-DF2": -0.42, "r²SCAN+rVV10": -0.56, "optB88-vdW": -0.34, "signs": "agree"}, "rates": {"about": "By transition-state theory, at kT/h over the highest in free energy of the top and the two sides, with no tunnelling, diffusion or count of equivalent paths. Where two fragments meet, a constant is per site, and is to be multiplied by both coverages. The adsorbate's atoms vibrate harmonically on a rigid slab, with imaginary modes and those under 50 cm⁻¹ raised to that, which understates the entropy of what is loosely bound.", "°C": [200, 300, 400], "forward": {"rev-vdW-DF2_zero_point_change_to_the_top_eV": -0.03, "rev-vdW-DF2_prefactor_over_the_top_at_300_°C_per_s": "2.6e+11", "log10_rate_constant_per_s": {"rev-vdW-DF2": [9.0, 9.4, 9.7], "r²SCAN+rVV10": [9.8, 10.0, 10.2], "optB88-vdW": [7.7, 8.3, 8.7], "RPBE": [6.6, 7.5, 8.0], "range": [3.2, 2.5, 2.2], "range_without_RPBE": [2.1, 1.7, 1.5]}}, "backward": {"rev-vdW-DF2_zero_point_change_to_the_top_eV": -0.02, "rev-vdW-DF2_prefactor_over_the_top_at_300_°C_per_s": "2.5e+12", "log10_rate_constant_per_s": {"rev-vdW-DF2": [5.4, 6.6, 7.5], "r²SCAN+rVV10": [4.7, 6.0, 7.0], "optB88-vdW": [4.9, 6.2, 7.2], "RPBE": [4.7, 6.0, 7.0], "range": [0.7, 0.6, 0.5], "range_without_RPBE": [0.7, 0.6, 0.5]}}}, "in_rev-vdW-DF2": {"apart": {"SiH3*": "Si to 1 Si", "H*": "H to 1 Si", "SiH2*": "Si to 1 Si and 1 W"}, "along_the_path": {"top": {"eV_against_the_top_on_the_structures_mesh": 0.0, "parting_Si1–H4_Å": 1.96, "bonded": "Si to 2 Si and 1 W; H to 1 Si"}, "after": {"eV_against_the_top_on_the_structures_mesh": -0.72, "parting_Si1–H4_Å": 2.89, "bonded": "Si to 1 Si and 1 W; H to 1 Si"}}, "at_the_top": {"bonds_to_the_slab_Å": {"Si1–W(s)": [2.47], "Si1–Si(s)": [2.5, 2.81], "H4–Si(s)": [1.6]}, "own_bonds_Å": {"Si1–H2": 1.5, "Si1–H3": 1.5}, "bader_charge_e": -0.43, "bader_charges_e": {"Si1": 1.48, "H2": -0.64, "H3": -0.63, "H4": -0.64}, "work_function_eV": {"clean": 4.63, "with_it": 4.47}, "d_band_centre_of_the_bonded_atoms_when_clean_eV": -0.31, "largest_move_of_a_slab_atom_Å": 0.3, "wavenumbers_cm-1": "44 134 328 387 517 524 651 761 919 1628 2089 2100", "structure_Å": "Si1 0.00 0.00 1.21; H2 -1.32 0.47 1.75; H3 0.95 -0.07 2.37; H4 -0.63 -1.82 1.57; W(s) 0.66 -0.19 -1.16; Si(s) -0.15 2.21 -0.50; Si(s) -0.63 -2.09 -0.01"}}, "run_times": ["a search for a fragment's poses with the learned potential PET-MAD (88 atoms): 167 s on 16 vCPUs (AMD EPYC).", "a search for a step's saddles with the learned potential PET-MAD, 2 runs (88 atoms): 1,199 to 1,485 s each on 16 vCPUs (AMD EPYC, Intel Xeon).", "rev-vdW-DF2 search for a saddle and its ends in our DFT code, with the learned potential PET-MAD choosing the steps, 4 runs (88 atoms): 588 to 5,890 s each on 16 vCPUs (AMD EPYC, Intel Xeon).", "rev-vdW-DF2 relaxation of a slab in our DFT code (84 atoms): 26 s on 16 vCPUs (AMD EPYC).", "rev-vdW-DF2 single point on a slab in our DFT code, with a search for lower electronic states, 3 runs (84 to 88 atoms): 16 to 276 s each on 16 vCPUs (AMD EPYC).", "r²SCAN+rVV10 single point on a slab in our DFT code, with a search for lower electronic states, 2 runs (84 to 88 atoms): 82 to 121 s each on 16 vCPUs (AMD EPYC).", "optB88-vdW single point on a slab in our DFT code, with a search for lower electronic states, 2 runs (84 to 88 atoms): 29 to 48 s each on 16 vCPUs (AMD EPYC).", "RPBE single point on a slab in our DFT code, with a search for lower electronic states, 2 runs (84 to 88 atoms): 19 to 27 s each on 16 vCPUs (AMD EPYC).", "searches for saddles and their ends with a learned potential, and not DFT (88 atoms): 31 s on one shared H100.", "rev-vdW-DF2 force constants of an adsorbate by finite differences in our DFT code (88 atoms): 288 s on 16 vCPUs (AMD EPYC)."]}